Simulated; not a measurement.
{"formula": "LaNiC2", "space_group": "Amm2", "property": "sound speeds, the Debye temperature, and rough estimates of the thermal conductivity", "method": {"name": "Christoffel's equation for sound, starting from the crystal as relaxed in r²SCAN", "program": "VASP 6.6.1", "run_in": "r²SCAN", "by_quantity": ["Debye temperature, longitudinal speed of sound, transverse speed of sound: r²SCAN, from the elastic constants"], "in_general": "The elastic constants, from strained cells in the ground state's own method, give the speeds and the Debye temperature. Cahill's model gives the conductivity of a glass, and Slack's formula a rough one for the crystal, with no scattering calculated and the anharmonicity guessed from Poisson's ratio. In our test on 51 measured crystals, with r²SCAN's elastic constants, Slack's was typically off by a factor of 2.6, either way. The ground state's own program gives the stresses. Our own scripts fit the elastic constants to them, and apply the published formulas."}, "structure": {"cell": {"a": 4.01, "b": 4.535, "c": 6.115}, "sites": [["La", "2a", 0, 0, 0], ["Ni", "2b", 0.5, 0, 0.3889], ["C", "4e", 0.5, 0.1496, 0.6987]], "relaxed_in": "r²SCAN", "starting_structure": "a calculated one from the Materials Project"}, "values": {"longitudinal_sound_speed_of_a_polycrystal_in_km/s": 6.16, "shear_sound_speed_of_a_polycrystal_in_km/s": 3.54, "Debye_mean_of_the_sound_speeds_in_km/s": 3.9, "highest_sound_speed_in_any_direction_in_km/s": 6.9, "lowest_sound_speed_in_any_direction_in_km/s": 3.18, "acoustic_impedance_of_a_polycrystal_in_MRayl": 40.8, "Debye_temperature_from_the_elastic_constants_in_K": 483, "least_lattice_thermal_conductivity_at_300_K_by_Cahill's_model_in_W/(m_K)": 1.09, "lattice_thermal_conductivity_at_300_K_by_Slack's_formula_in_W/(m_K)": null}, "notes_on_the_results": {"notes": ["Sound, from the elastic constants by VASP's r²SCAN: in a polycrystal 6.16 km/s lengthwise and 3.54 in shear, from a bulk modulus of 141 GPa, a shear modulus of 82.8 GPa and a density of 6.62 g/cm³. Its acoustic impedance is 40.8 MRayl.", "The three waves' speeds in km/s are 5.51, 3.50 and 3.18 along a; 6.79, 4.13 and 3.18 along b; 6.14, 4.13 and 3.50 along c. Over all directions they range from 3.18 to 6.90.", "Debye temperature: 483 K, from a mean speed of 3.90 km/s, which is over the single crystal's directions and weights the slowest waves most.", "Cahill's model gives 1.09 W/(m K) at 300 K for the conductivity that its lattice would have as a glass, which is roughly the least that it could have.", "In r²SCAN it is a metal, whose electrons carry and scatter heat, so Slack's estimate is left out."]}, "run_times": {"this_calculation": ["The learned potential PET-OMat, finite-difference Hessian to precondition DFT's relaxation, 6 runs (4 atoms): 8 to 10 s each on 4 vCPUs (AMD EPYC), summing to 56 s.", "VASP, r²SCAN relaxation in a fixed cell for the elastic constants, 6 runs (4 atoms, 6,498 k-points): from 32 min (3 steps) to 41 min (4 steps) on 32 vCPUs (AMD EPYC), summing to 3.7 h.", "Together these used 119 vCPU-hours."]}}